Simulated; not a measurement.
{"formula": "ErNiGe", "space_group": "Pnma", "property": "relaxed structure and formation energy", "method": {"name": "r²SCAN", "program": "our DFT code", "known_error": "On compounds of trivalent lanthanides with 4f in the core in our tests, it missed measured volumes by 1.5% and five formation enthalpies by 0.1 eV per atom on average. Its competing phases and elements may have used one too. Put on one zero, their energies agreed within 0.13 meV per atom in nine of ten, but about one magnetic run in fifty ended in another state."}, "notes": ["A learned potential took the relaxation's first steps, and DFT finished it. No distortion of lower symmetry was looked for, except any that an order of spins or orbitals brings, so the crystal may be unstable against one.", "The hull is built from a list of measured and predicted phases of these elements, in the same method. Most of those were relaxed by a learned potential and then loosely by DFT, which in a few left the potential's cell as it was.", "The states at the Fermi level are averaged over about 0.1 eV.", "The formation energy is relative to hcp Er (taken without spin, though weak 5d moments would lower it by about 20 meV per atom), ferromagnetic fcc Ni and diamond Ge.", "Er is calculated as trivalent, with its 4f electrons held in the core, so their moment and levels are left out. Its PAW file is pslibrary's, regenerated with an added f projector that was set by agreement with VASP.", "Holding 4f in the core leaves false steps in formation energy from one lanthanide to the next. The energy above the hull mostly cancels these steps. A frozen 4f shell overstates the lanthanides' contraction. In our r²SCAN tests against measured cells, insulators' volumes were typically 2% too large with Pr or Nd and 1 to 2% too small with Dy to Tm, against 0.5% too large with Y, La or Lu."], "structure": {"cell": {"a": 6.819, "b": 4.176, "c": 7.194}, "sites": [["Er", "4c", 0.0078, 0.25, 0.2075], ["Ni", "4c", 0.3085, 0.25, 0.9191], ["Ge", "4c", 0.1985, 0.25, 0.5893]], "relaxed_in": "r²SCAN", "before_relaxation": {"source": "a calculated one from the Materials Project", "space_group": "Pnma", "cell": {"a": 6.813, "b": 4.176, "c": 7.196}, "sites": [["Er", "4c", 0.0078, 0.25, 0.2073], ["Ni", "4c", 0.3084, 0.25, 0.9184], ["Ge", "4c", 0.1982, 0.25, 0.5887]]}}, "values": {"formation_energy_eV_per_atom": -0.863, "energy_above_hull_meV_per_atom": 0, "band_gap_eV": 0.0, "states_at_fermi_level_per_eV_per_atom": 0.51, "unenhanced_sommerfeld_coefficient_mJ_per_K2_per_mol_of_atoms": 1.21, "density_g_per_cm3": 9.68, "volume_Å3_per_atom": 17.07, "magnetic_order_without_4f_moments": "none", "dimensions_of_bonding": 3, "is_polar": false, "nearest_neighbours_Å": {"Ni–Ge": 2.42, "Er–Ni": 2.87}, "neighbours": {"Er": "6 Ni at 2.87 to 3.14 Å, 6 Ge at 2.91 to 3.04 Å and 4 Er (2 at 3.46 and 2 at 3.64 Å)", "Ni": "4 Ge (2 at 2.42, 1 at 2.49 and 1 at 2.66 Å) and 6 Er at 2.87 to 3.14 Å", "Ge": "4 Ni (2 at 2.42, 1 at 2.49 and 1 at 2.66 Å) and 6 Er at 2.91 to 3.04 Å"}, "shortest_distances_of_other_pairs_Å": {"Ni–Ni": 3.54, "Ge–Ge": 3.65}, "lowest_mixture_of_other_formulas": [{"formula": "Er3Ni2Ge3", "space_group": "Cmcm", "share_of_atoms": 0.8, "formation_energy_eV_per_atom": -0.895, "structure_is_by_analogy": true}, {"formula": "ErNi4Ge", "space_group": "Cmmm", "share_of_atoms": 0.2, "formation_energy_eV_per_atom": -0.506, "structure_is_by_analogy": true}], "energy_above_that_mixture_meV_per_atom": -46}, "notes_on_the_results": {"notes": ["Learned potentials relaxed some other structures of this formula and put them higher, and DFT didn't calculate them, so one may still be lower. The nearest are in space groups Imm2 and P6_3/mmc, and are estimated to lie about 15 and 35 meV per atom higher.", "The relaxed crystal is itself among the listed phases, one from the Materials Project, and the Materials Project or the COD lists a sample in its space group.", "No lower state came from starting with parallel or opposed spins."]}, "run_times": {"relaxation_and_ground_state": ["The learned potential PET-OMat, first guess at the structure, which DFT may not use (12 atoms): 10 s on 4 vCPUs (AMD EPYC).", "Our DFT code, r²SCAN single point, 11 runs: from 11 s (12 atoms, 48 k-points, spin-polarised) to 1.7 min (24 atoms, 80 k-points, spin-polarised, light settings) on 4 vCPUs, summing to 7.0 min.", "Our DFT code, r²SCAN relaxation (12 atoms, 180 k-points, 6 steps): 75 s on 4 vCPUs (Intel Xeon Platinum 8375C).", "Our DFT code, r²SCAN single point with band energies (12 atoms, 224 k-points, bands at 204 k-points): 50 s on 4 vCPUs (Intel Xeon Platinum 8259CL).", "Together these used 37 vCPU-minutes."]}}